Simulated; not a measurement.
{"formula": "Pt0.857Nb0.143Se2", "space_group": "P-3m1", "property": "random alloy", "of": {"alloy": "Pt1-xNbxSe2", "x": 0.143}, "method": {"name": "r²SCAN+rVV10 on a special quasirandom cell of 63 atoms, at 0 K and without the entropy of mixing", "program": "The DFT code, and icet 4.0 for the arrangement", "known_error": "We have no test on such alloys, and in our tests on eight alloys of two metals, the mixing energy missed the measured or fitted one by 17 meV per atom on average, and by 48 in Cu–Au."}, "notes": ["In our tests two codes' mixing energies differed by up to 1.3 meV per atom, which here would be 0.03 eV in the interaction parameter.", "Neither end member was found to have moments, and the cell was calculated without spin.", "The cell holds only 3 Nb atoms, so it is a rough stand-in for a random alloy.", "The distances are means over each shared site's 6 nearest atoms.", "The formation energy is relative to fcc Pt, bcc Nb and trigonal Se."], "caution": "Some of these results are doubtful; see the notes after them.", "values": {"mixing_energy_meV_per_atom": 32.7, "interaction_parameter_eV_per_shared_site": 0.8, "formation_energy_eV_per_atom": -0.484, "density_g_per_cm3": 8.54, "volume_Å3_per_atom": 21.94, "volume_above_vegards_law_percent": 2.8, "mean_nearest_neighbour_distances_Å": {"Pt–Se": 2.52, "Nb–Se": 2.63}}, "structure": {"cell": {"a": 3.672, "c": 5.639}, "sites": [[{"Pt": 0.857, "Nb": 0.143}, "1a", 0, 0, 0], ["Se", "2d", "1/3", "2/3", 0.2432]], "relaxed_in": "r²SCAN+rVV10", "starting_structure": "one between the relaxed PtSe2 and NbSe2, both begun in the structure of PtSe2, which is a measured one from the Crystallography Open Database"}, "ground_state": {"method": "r²SCAN+rVV10", "program": "dft", "energy_above_hull_meV_per_atom": 39}, "notes_on_the_results": {"notes": ["NbSe2 keeps this space group, but differs much from PtSe2 in its atoms' places or its cell's shape, and the mixing energy and Vegard's law are taken from that form.", "Among measured and predicted phases the hull is of PtSe2 (P-3m1) and NbSe2 (P6_3/mmc), and lies 6 meV per atom below those end members.", "The mixing energy takes the end members on the cell's own k-points, and would be 32.7 meV per atom with them on their usual meshes. In our tests on small cells of metals, the k-points left errors of up to 4 meV per atom in the mixing energy.", "Two Nb atoms in the cell lie only 2.98 Å apart, against 3.61 for the nearest two of Pt, so its values may be those of bonded pairs.", "The structure is the supercell's average, in PtSe2's symmetry, and the atoms lie up to 0.49 Å from its sites. A learned potential took the relaxation's first steps, and DFT finished it."]}, "run_times": {"this_property": ["r²SCAN+rVV10 single point, 4 runs (3 atoms): from 4 s (700 k-points, light settings) to 6 s (700 k-points, spin-polarised, light settings) on 4 vCPUs, summing to 21 s.", "r²SCAN+rVV10 single point (3 atoms, 1,680 k-points): 15 s on 16 vCPUs (AMD EPYC).", "r²SCAN+rVV10 relaxation, 3 runs (3 atoms): from 8 s (288 k-points, 8 steps) to 38 s (3,888 k-points, 6 steps) on 4 vCPUs (Intel Xeon), summing to 65 s.", "r²SCAN+rVV10 single point with band energies, 3 runs (3 atoms, 864 k-points): from 6 s (bands at 14 k-points) to 18 s (bands at 1,251 k-points) on 4 vCPUs, summing to 34 s.", "r²SCAN+rVV10 single point with density of states (3 atoms, 2,673 k-points): 13 s on 4 vCPUs (Intel Xeon 6975P-C).", "r²SCAN+rVV10+SOC single point with density of states (3 atoms, 2,673 k-points): 25 s on 4 vCPUs (Intel Xeon 6975P-C).", "r²SCAN+rVV10+SOC single point with band energies (3 atoms, 2,673 k-points, bands at 11 k-points): 55 s on 4 vCPUs (Intel Xeon Platinum 8259CL).", "The learned potential PET-MAD, first guess at the structure, which DFT may not use (3 atoms): 11 s on 4 vCPUs (AMD EPYC).", "r²SCAN+rVV10 single point, 7 runs: from 6 s (3 atoms, 196 k-points, spin-polarised) to 10 s (6 atoms, 288 k-points, spin-polarised, light settings) on 4 vCPUs, summing to 53 s.", "r²SCAN+rVV10 single point, 4 runs: from 5 s (6 atoms, 288 k-points, spin-polarised, light settings) to 4.5 min (63 atoms, 80 k-points) on 16 vCPUs (AMD EPYC), summing to 4.9 min.", "r²SCAN+rVV10 relaxation, 6 runs: from 10 s (3 atoms, 648 k-points, spin-polarised, 7 steps) to 5.5 min (63 atoms, 48 k-points, 8 steps) on 16 vCPUs (AMD EPYC), summing to 6.6 min.", "r²SCAN+rVV10 relaxation, 3 runs (3 atoms): from 9 s (243 k-points, 6 steps) to 15 s (240 k-points, spin-polarised, 8 steps) on 4 vCPUs, summing to 39 s.", "r²SCAN+rVV10 single point with band energies (3 atoms, 847 k-points, bands at 348 k-points): 9 s on 4 vCPUs (Intel Xeon).", "The learned potential PET-MAD, relaxations of the shaken end members, with the choice of their supercell (63 atoms): 38 s on 4 vCPUs (AMD EPYC).", "icet and the learned potential PET-MAD, search for a special quasirandom structure, and its relaxation to start DFT from (63 atoms): 76 s on 4 vCPUs (AMD EPYC).", "Together these used 3.6 vCPU-hours.", "Of these, the runs added for a random alloy's supercell (methods run: r²SCAN+rVV10, a learned potential) used 3.5 vCPU-hours.", "A calculation may also rest on runs that weren't added for it.", "Its runs, timed or not, include those on its pure end members."]}}